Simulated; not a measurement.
{"formula": "InCrBr6", "space_group": "C2", "property": "refractive index and optical absorption", "method": {"name": "r²SCAN+U+rVV10 by independent particles, moved to HSE06's gap, without excitons, local fields, phonons or spin–orbit coupling", "program": "dft", "known_error": "We have no test on magnets, and in our tests on 54 other crystals with direct gaps over 1.2 eV, it missed the refractive index measured below the gap by 3% on average."}, "notes": ["In a magnet one shift for all transitions is crude, and those within an ion's own shell, which colour many such crystals, are missing. Local fields would lower the index and the absorption most for light polarised perpendicular to its layers. In our tests on four layered semiconductors, that index less the one within the layers was 0.2 to 0.6 too high, so a large birefringence may be half the real one, and a small one many times too small or of the wrong sign.", "Spin–orbit coupling, which is left out, may change the gap and this spectrum.", "The onsets share the error of HSE06's gap. In our tests on 44 magnetic insulators of 3d metals, HSE06 missed the measured gap, mostly an edge of absorption, by 0.7 eV on average, and was usually too wide.", "The remaining notes are on the crystal's structure and ground state.", "In our tests on five chlorides and bromides, the gap in r²SCAN with a U was up to 1.5 eV too narrow.", "r²SCAN+U+rVV10 can choose the wrong magnetic order, or give one to a crystal that really has none."], "structure": {"cell": {"a": 6.56, "b": 11.345, "c": 6.57, "beta": 108.96}, "sites": [["In", "2a", 0, 0, 0], ["Cr", "2a", 0, 0.6669, 0], ["Br", "4c", 0.2268, 0.8242, 0.2419], ["Br", "4c", 0.2345, 0.664, 0.7632], ["Br", "4c", 0.2379, 0.5129, 0.2396]], "relaxed_in": "r²SCAN+U+rVV10 (U = 1 eV on Cr)", "starting_structure": "a calculated one from the Open Quantum Materials Database"}, "values": {"refractive_index_at_long_wavelengths": 2.07, "electronic_permittivity": 4.29, "refractive_index_at_589_nm": 2.17, "refractive_index_at_589_nm_by_polarisation": {"nearly perpendicular to the ab plane": 2.12, "at 24° from a": 2.19, "at 24° from b": 2.19}, "birefringence_at_long_wavelengths": 0.055, "birefringence_at_589_nm": 0.068, "abbe_number": 14, "onset_of_direct_absorption_at_1_per_μm_eV": 3.31, "onset_above_band_gap_eV": 0.12, "onset_of_direct_absorption_at_10_per_μm_eV": 3.41, "direct_absorption_at_589_nm_per_μm": 0, "efficiency_of_an_ideal_solar_cell_0.5_μm_thick_by_direct_absorption_percent": 2.2}, "ground_state": {"method": "r²SCAN+U+rVV10", "program": "dft", "energy_above_hull_meV_per_atom": 7, "magnetic_order": "antiferromagnetic"}, "notes_on_the_results": {"notes": ["Every transition is moved up by 0.93 eV, which makes the least direct gap 3.25 eV, as in HSE06. The band gap in HSE06 is 3.18 eV, and without phonons nothing is absorbed between the two.", "The transition across r²SCAN+U+rVV10's least direct gap is weak: its Kane energy 2|p|²/m is 0.03 eV, as a mean over polarisations. The first transition at that point whose mean Kane energy is 1 eV or more lies 2.57 eV higher.", "Some polarisation reaches 1 per μm at 3.28 eV, and at 3.36 eV all of them do, a spread of 0.08 eV. The first polarisation lies at 9° from b and the last at 30° from c, 86° apart.", "Up to 10 eV, the mean ε₂, smoothed by 0.1 eV, has peaks of 2.2 at 3.6 eV, 3.4 at 4.5 eV, 4.7 at 5.3 eV and 5.1 at 8.4 eV.", "Sunlight (AM1.5G) offers 1.1 mA/cm² above the band gap of 3.18 eV, of which a film 500 nm thick on a mirror, with no reflection at its front, absorbs 0.8 by direct transitions. With only the radiative loss of a perfect absorber with that gap, a film's efficiency would be 2.2%."]}, "run_times": {"this_property": ["HSE06 single point with band energies (16 atoms, 24 k-points, bands at 4 k-points, spin-polarised): 85 s on 32 vCPUs (Intel Xeon).", "r²SCAN+U+rVV10 single point with independent-particle optics (16 atoms, 96 k-points, 161 bands, k·p interpolation between the k-points, spin-polarised): 2.8 min on 16 vCPUs (Intel Xeon).", "r²SCAN+U+rVV10 single point with independent-particle optics (16 atoms, 96 k-points, 1 k-point for the optics, 40 empty bands, spin-polarised): 2.0 min on 16 vCPUs (Intel Xeon).", "Together these used 2.1 vCPU-hours."]}}